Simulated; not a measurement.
{"formula": "Li2CuHfO4", "space_group": "I-4m2", "property": "magnetic ground state among collinear orders", "method": {"name": "r²SCAN", "program": "dft", "known_error": "On insulators without a U in our tests, it told rightly whether a magnet has a net moment or is an antiferromagnet in 124 of 135, missed measured ordered moments by 0.4 μB on average, and gave an order to 9 of 22 that really have none. Its competing phases and elements may have used any of our builds. Put on one zero, their energies agreed within 0.13 meV per atom in nine of ten, but about one magnetic run in fifty ended in another state."}, "notes": ["The moments are spins alone, and a site's is that within a sphere whose radius is about 0.4 of its atom's shortest bond.", "The values with spin–orbit coupling rest on a further run, with no atom moved and the spins started along c. All the others leave it out."], "caution": "Some of these results are doubtful; see the notes after them.", "structure": {"cell": {"a": 4.109, "c": 9.209}, "sites": [["Li", "2a", 0, 0, 0], ["Li", "2c", 0, 0.5, 0.25], ["Cu", "2b", 0, 0, 0.5], ["Hf", "2d", 0, 0.5, 0.75], ["O", "4e", 0, 0, 0.2436], ["O", "4f", 0, 0.5, 0.5202]], "relaxed_in": "r²SCAN", "starting_structure": "a calculated one from the Alexandria database"}, "values": {"magnetic_order": "antiferromagnetic", "kind_of_order_is_decided_in_this_method": true, "net_moment_μB_per_formula_unit": 0.0, "site_moments_μB": {"Cu": [0.53, -0.53]}, "with_spin_orbit": {"sizes_of_spin_moments_μB": {"Cu": 0.52}}, "without_it_on_the_same_k_points": {"sizes_of_spin_moments_μB": {"Cu": 0.53}}, "list_of_orders": [{"order": "the ground state's order (spins opposed in all of the Cu–Cu pairs at 4.13 Å and half at 5.39 Å)", "energy_meV_per_magnetic_atom": -74}, {"order": "spins opposed in half of the Cu–Cu pairs at 4.13 Å and half at 5.39 Å", "energy_meV_per_magnetic_atom": -21}, {"order": "parallel spins", "energy_meV_per_magnetic_atom": 0}, {"order": "spins opposed in none of the Cu–Cu pairs at 4.13 Å and all at 5.39 Å (0.4 μB on Cu)", "energy_meV_per_magnetic_atom": 0.3}]}, "ground_state": {"method": "r²SCAN", "program": "dft", "energy_above_hull_meV_per_atom": 62}, "notes_on_the_results": {"notes": ["By their coarse meshes of k-points, the list's energies can be several meV off.", "Spins are opposed in all of the Cu–Cu pairs at 4.11 Å and in half at 5.44 Å. The spins form alternating (110) layers, 2.9 Å apart. The pairs that O bridges at over 140° are Cu–O–Cu at 4.11 Å (170°), all opposed.", "This is the lowest state found from nine collinear starts. The list's distances and energies, per Cu, are from rougher runs with fewer k-points, on the structure relaxed from parallel spins. With the two compared states relaxed and with the full k-points, this state lies 81 meV per Cu below parallel spins. The list leaves out the state without moments, which lies at +37. In the list, the states at 0 and +0.3 are metals.", "Without a U, the gap in r²SCAN of a compound with moments on an open d shell can be several times too narrow."]}}